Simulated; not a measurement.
{"formula": "MgNi2O4", "space_group": "I4_1/amd", "property": "surface energy and work function", "of": {"face": "(1 0 1)", "termination": "half a plane of Ni, with Mg at 0.59 Å beneath it as cut"}, "method": {"name": "r²SCAN on a slab", "program": "dft"}, "notes": ["The cut leaves half of one plane on each side, and a face that ends in a whole plane can have very different values.", "The cut breaks 10.2 Ni–O (1.89 to 2.10 Å) and 6.8 Mg–O (1.96 Å) bonds per nm², for the two new faces together.", "The slab is bare and stoichiometric. A learned potential (PET-OMat) chose its cut and starting positions, from which r²SCAN relaxed it.", "The remaining notes are on the crystal's structure and ground state.", "Without a U, r²SCAN can turn an insulating oxide or halide with moments into a metal.", "r²SCAN can give a metal moments that are too large, or that the real one lacks, and can choose the wrong order."], "caution": "Some of these results are doubtful; see the notes after them.", "structure": {"origin_choice": 2, "cell": {"a": 5.603, "c": 8.824}, "sites": [["Mg", "4a", 0, 0.75, 0.125], ["Ni", "8d", 0, 0, 0.5], ["O", "16h", 0, 0.0253, 0.2621]], "relaxed_in": "r²SCAN", "starting_structure": "a calculated one from the Materials Project", "slab": {"atoms": 84, "thickness_A": 14.2, "surface_cell": {"a": 5.6, "b": 10.45, "gamma": 90.0}}}, "values": {"surface_energy_J_per_m2": null, "work_function_eV": null}, "ground_state": {"method": "r²SCAN", "program": "dft", "energy_above_hull_meV_per_atom": 29, "magnetic_order": "ferromagnetic"}, "notes_on_the_results": {"notes": ["The slab, or the cell that it's set against, may not have kept the crystal's state of spins and orbitals. So its figures are unreliable, and none is given as a value.", "In r²SCAN+U (U = 2.4 eV on Ni) the crystal has a gap of 0.24 eV. Here it's relaxed and cut without the U, which our slabs keep only for closed shells, or for magnets with a clear gap. The slab's d or f electrons may still have settled in other orbitals than the crystal's, which isn't checked directly.", "The remaining notes are on the crystal's structure and ground state.", "The crystal lies 29 meV per atom above another structure of this formula, one from our own calculations in space group Imma.", "The gap depends on the magnetic order: on the k-points of the final runs in r²SCAN, an order with opposed spins at +4.6 meV per Ni has a gap of about 0.6 eV, where the given order has none."], "on_the_method": {"known_error": "None applies, since it gives no value."}}, "run_times": {"this_property": ["The learned potential PET-OMat, first guess at the structure, which DFT may not use (14 atoms): 11 s on 4 vCPUs (Intel Xeon).", "The learned potential PET-OMat, screening and relaxations of candidate slabs, 3 runs (at most 96 atoms): from 4.1 min (1 face) to 8.5 min (13 faces) on 16 vCPUs (AMD EPYC), summing to 17 min.", "r²SCAN relaxation in a fixed cell (84 atoms, 25 k-points, spin-polarised, cell with vacuum, 4 steps): 2.9 min on 16 vCPUs (AMD EPYC).", "r²SCAN single point (84 atoms, 49 k-points, spin-polarised, cell with vacuum): 9 s on one H100 GPU.", "r²SCAN single point (28 atoms, 735 k-points, spin-polarised): 60 s on 16 vCPUs (AMD EPYC).", "r²SCAN single point with band energies (84 atoms, 49 k-points, bands at 16 k-points, spin-polarised, cell with vacuum): 5.5 min on 16 vCPUs (AMD EPYC).", "r²SCAN relaxation in a fixed cell, 4 runs (spin-polarised, cell with vacuum): from 3.0 min (84 atoms, 28 k-points, 7 steps) to 12 min (42 atoms, 49 k-points, 12 steps) on 16 vCPUs, summing to 29 min.", "r²SCAN single point, 8 runs (spin-polarised): from 52 s (14 atoms, 1,700 k-points) to 7.3 min (42 atoms, 100 k-points, cell with vacuum) on 16 vCPUs, summing to 32 min.", "r²SCAN single point with band energies, 2 runs (spin-polarised, cell with vacuum): 5.0 min (42 atoms, 100 k-points, bands at 38 k-points) and 17 min (84 atoms, 50 k-points, bands at 22 k-points) on 16 vCPUs.", "Together these used 29 vCPU-hours and 9 s of an H100.", "These runs were for 5 cuts of its faces together."]}}